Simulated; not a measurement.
{"pair": "Li–Al", "atomic_numbers": [3, 13], "series": ["Short-range repulsion between Li and another atom", "Short-range repulsion between Al and another atom"], "about": "The energy of two neutral atoms as they're pushed together, over that of the separate atoms in the same method. It sets how an ion scatters and slows in plasma etching, sputtering and implantation. Each value is that of the lowest electronic state found with the nuclei at rest. A real collision can be too fast to stay in that state, and can eject electrons, and in a solid the neighbours change the last few eV.", "method": "All-electron calculations in PySCF, spin-unrestricted, with scalar relativity (spin-free X2C), Gaussian nuclei, density fitting and no spin–orbit coupling. The basis is Dyall's uncontracted all-electron triple-zeta one, to which we added even-tempered diffuse functions, and d and f functions in its gaps. It has no counterpoise correction. Of the functionals, r²SCAN is the main one, and only ωB97M-V has a term for dispersion.", "search": "At each distance r²SCAN searched the spins and the numbers of filled σ, π, δ and φ orbitals, in the like double-zeta basis, with real orbitals and the symmetry C2v. It moved one electron at a time, tried the neighbouring distances' configurations and orbitals, and tried opposite spins on the two atoms. The other methods ranked up to twelve of its configurations within 2 eV of its lowest, in that basis. Its own lowest few and each of theirs were then run in the triple-zeta basis, where each method gives its lowest. They all start from r²SCAN's orbitals, so they can miss a state that it puts higher or lacks, as where Hartree–Fock would part the two spins further, or slide into another of the same symmetry. No solution's stability was tested, so one may be a saddle point, and too high. For each free atom, up to eight within 2 eV were run in every method. A d-block atom was also run from every high-spin filling of its s and d orbitals, and of their hybrids. Under about 100 eV, Hartree–Fock then made a like search of its own for the pair, and gives the lower of its two results. MP2 and CCSD(T) weren't run on that search's states.", "correlated_methods": "CCSD(T) is unrestricted MP2 in the triple-zeta basis, plus the difference between CCSD(T) and MP2 in the double-zeta one, without its highest empty orbitals. For the pair it's the lowest over the configurations that are lowest in r²SCAN, ωB97M-V or MP2. A run with an amplitude over 0.6 has broken down, and isn't counted, for the pair or for an atom. CCSD(T) also needs the same Hartree–Fock determinant in both bases. So under 100 eV it isn't given where a jump in the difference between their MP2 correlation energies suggests otherwise, as at about 0.2% of points. MP2 and CCSD(T) correlate all 16 electrons.", "formulas": "ZBL, Kr–C and Molière aren't calculations of this pair. They're the general screened Coulomb formulas that simulators of sputtering and implantation use, with the last two on Firsov's screening length, as in SDTrimSP's manual (Mutzke et al., report IPP 2019-02).", "numerical_checks": "A sample of 89 pairs was searched again, about twice as widely. Atoms with open d shells are the hardest to search, and there is one such atom in 39 of those pairs, and two in 14. Of the sample's 1845 distances, the second search was over 0.05 eV lower at 5 (at worst by 0.08 eV, for Mg–La at 2.2 Å, or 4% of its energy of 2.11 eV), and the first at 4 (at worst by 0.12 eV, for Br–Zr at 2 Å, or 7.1% of its energy of -1.67 eV). At 24 test geometries of 12 pairs, a much finer grid, exact integrals on the same density, and dropping fewer nearly dependent functions each moved r²SCAN's repulsion by at most 0.004 eV, and at most 0.7%.", "lab_check": "This sort of pair hasn't been checked against measurements, which we have only for pairs of noble gases. Pairs of noble gases missed our check against 26 curves of 14 pairs, which were fitted to the scattering of fast beams between 1954 and 1974, and mostly come from one review (Leonas, Sov. Phys. Usp. 15, 266 (1973)). At the middles of those curves, from 0.4 to 78 eV, r²SCAN's closest approach is off by a mean 5.4% (the mark was 5%, the signed mean is +3.7% and the worst 13%), CCSD(T)'s by 5.4% and the ZBL formula's by 9.7%. In its changes between pairs, of a mean 0.61 Å, r²SCAN is off by 21% (the mark was a third), with the right sign in 219 of the 222 over 0.1 Å.", "free_atoms_in_r²SCAN": {"Li": {"spin": 1, "highest_filled_level_eV": -3.26}, "Al": {"spin": 1, "highest_filled_level_eV": -3.33}}, "energies_eV": [{"distance_Å": 0.05, "r²SCAN": 8102.2, "LDA": 8102.5, "PBE0": 8102.7, "ωB97M-V": 8103.2, "Hartree–Fock": 8104.9, "MP2": 8102.9, "CCSD(T)": 8102.9, "ZBL": 7958.4, "Kr–C": 8298.0, "Molière": 7901.5}, {"distance_Å": 0.07, "r²SCAN": 5201.9, "LDA": 5201.1, "PBE0": 5202.4, "ωB97M-V": 5203.3, "Hartree–Fock": 5204.9, "MP2": 5202.8, "CCSD(T)": 5202.8, "ZBL": 5051.9, "Kr–C": 5312.8, "Molière": 5052.5}, {"distance_Å": 0.1, "r²SCAN": 3125.2, "LDA": 3123.8, "PBE0": 3125.6, "ωB97M-V": 3126.5, "Hartree–Fock": 3128.0, "MP2": 3126.0, "CCSD(T)": 3126.0, "ZBL": 3006.0, "Kr–C": 3190.6, "Molière": 3040.3}, {"distance_Å": 0.125, "r²SCAN": 2205.5, "LDA": 2204.0, "PBE0": 2205.6, "ωB97M-V": 2206.4, "Hartree–Fock": 2207.8, "MP2": 2205.9, "CCSD(T)": 2205.8, "ZBL": 2121.5, "Kr–C": 2266.5, "Molière": 2164.2}, {"distance_Å": 0.15, "r²SCAN": 1626.0, "LDA": 1624.5, "PBE0": 1626.0, "ωB97M-V": 1626.5, "Hartree–Fock": 1627.9, "MP2": 1626.1, "CCSD(T)": 1626.0, "ZBL": 1570.3, "Kr–C": 1688.8, "Molière": 1615.2}, {"distance_Å": 0.2, "r²SCAN": 972.1, "LDA": 970.4, "PBE0": 972.0, "ωB97M-V": 972.3, "Hartree–Fock": 973.7, "MP2": 972.0, "CCSD(T)": 971.9, "ZBL": 943.3, "Kr–C": 1030.4, "Molière": 987.8}, {"distance_Å": 0.25, "r²SCAN": 641.9, "LDA": 639.8, "PBE0": 641.6, "ωB97M-V": 641.9, "Hartree–Fock": 643.5, "MP2": 641.8, "CCSD(T)": 641.6, "ZBL": 613.3, "Kr–C": 682.8, "Molière": 657.0}, {"distance_Å": 0.3, "r²SCAN": 457.6, "LDA": 455.2, "PBE0": 457.4, "ωB97M-V": 457.8, "Hartree–Fock": 459.8, "MP2": 458.0, "CCSD(T)": 457.8, "ZBL": 420.1, "Kr–C": 477.6, "Molière": 462.9}, {"distance_Å": 0.35, "r²SCAN": 342.3, "LDA": 339.8, "PBE0": 342.4, "ωB97M-V": 342.8, "Hartree–Fock": 345.6, "MP2": 343.7, "CCSD(T)": 343.4, "ZBL": 298.7, "Kr–C": 347.1, "Molière": 340.3}, {"distance_Å": 0.4, "r²SCAN": 259.8, "LDA": 257.4, "PBE0": 259.9, "ωB97M-V": 260.2, "Hartree–Fock": 263.1, "MP2": 261.2, "CCSD(T)": 260.9, "ZBL": 218.7, "Kr–C": 259.4, "Molière": 258.5}, {"distance_Å": 0.45, "r²SCAN": 197.4, "LDA": 195.4, "PBE0": 197.4, "ωB97M-V": 197.6, "Hartree–Fock": 200.0, "MP2": 198.3, "CCSD(T)": 198.2, "ZBL": 163.8, "Kr–C": 198.2, "Molière": 201.5}, {"distance_Å": 0.5, "r²SCAN": 150.3, "LDA": 148.6, "PBE0": 150.3, "ωB97M-V": 150.5, "Hartree–Fock": 152.3, "MP2": 150.9, "CCSD(T)": 150.7, "ZBL": 125.1, "Kr–C": 154.2, "Molière": 160.2}, {"distance_Å": 0.6, "r²SCAN": 88.52, "LDA": 87.36, "PBE0": 88.57, "ωB97M-V": 88.73, "Hartree–Fock": 89.8, "MP2": 88.9, "CCSD(T)": 88.72, "ZBL": 76.53, "Kr–C": 97.16, "Molière": 106.0}, {"distance_Å": 0.7, "r²SCAN": 53.86, "LDA": 52.99, "PBE0": 53.98, "ωB97M-V": 54.13, "Hartree–Fock": 54.83, "MP2": 54.21, "CCSD(T)": 54.02, "ZBL": 49.14, "Kr–C": 63.92, "Molière": 73.27}, {"distance_Å": 0.8, "r²SCAN": 34.15, "LDA": 33.45, "PBE0": 34.31, "ωB97M-V": 34.46, "Hartree–Fock": 34.99, "MP2": 34.52, "CCSD(T)": 34.34, "ZBL": 32.75, "Kr–C": 43.47, "Molière": 52.13}, {"distance_Å": 0.9, "r²SCAN": 22.66, "LDA": 22.08, "PBE0": 22.84, "ωB97M-V": 22.99, "Hartree–Fock": 23.44, "MP2": 23.06, "CCSD(T)": 22.89, "ZBL": 22.47, "Kr–C": 30.37, "Molière": 37.87}, {"distance_Å": 1.0, "r²SCAN": 15.7, "LDA": 15.22, "PBE0": 15.88, "ωB97M-V": 16.04, "Hartree–Fock": 16.45, "MP2": 16.13, "CCSD(T)": 15.97, "ZBL": 15.78, "Kr–C": 21.7, "Molière": 27.93}, {"distance_Å": 1.1, "r²SCAN": 11.26, "LDA": 10.85, "PBE0": 11.44, "ωB97M-V": 11.59, "Hartree–Fock": 11.99, "MP2": 11.71, "CCSD(T)": 11.54, "ZBL": 11.29, "Kr–C": 15.79, "Molière": 20.84}, {"distance_Å": 1.2, "r²SCAN": 8.252, "LDA": 7.882, "PBE0": 8.403, "ωB97M-V": 8.558, "Hartree–Fock": 8.968, "MP2": 8.697, "CCSD(T)": 8.532, "ZBL": 8.207, "Kr–C": 11.68, "Molière": 15.69}, {"distance_Å": 1.3, "r²SCAN": 6.08, "LDA": 5.736, "PBE0": 6.206, "ωB97M-V": 6.357, "Hartree–Fock": 6.781, "MP2": 6.513, "CCSD(T)": 6.346, "ZBL": 6.046, "Kr–C": 8.748, "Molière": 11.9}, {"distance_Å": 1.4, "r²SCAN": 4.443, "LDA": 4.113, "PBE0": 4.544, "ωB97M-V": 4.686, "Hartree–Fock": 5.129, "MP2": 4.856, "CCSD(T)": 4.685, "ZBL": 4.508, "Kr–C": 6.627, "Molière": 9.087}, {"distance_Å": 1.5, "r²SCAN": 3.18, "LDA": 2.861, "PBE0": 3.26, "ωB97M-V": 3.391, "Hartree–Fock": 3.853, "MP2": 3.569, "CCSD(T)": 3.396, "ZBL": 3.396, "Kr–C": 5.068, "Molière": 6.974}, {"distance_Å": 1.6, "r²SCAN": 2.201, "LDA": 1.896, "PBE0": 2.267, "ωB97M-V": 2.385, "Hartree–Fock": 2.864, "MP2": 2.568, "CCSD(T)": 2.395, "ZBL": 2.583, "Kr–C": 3.906, "Molière": 5.376}, {"distance_Å": 1.8, "r²SCAN": 0.882, "LDA": 0.618, "PBE0": 0.939, "ωB97M-V": 1.041, "Hartree–Fock": 1.537, "MP2": 1.219, "CCSD(T)": 1.057, "ZBL": 1.534, "Kr–C": 2.367, "Molière": 3.231}, {"distance_Å": 2.0, "r²SCAN": 0.011, "LDA": -0.155, "PBE0": 0.092, "ωB97M-V": 0.243, "Hartree–Fock": 0.68, "MP2": 0.248, "CCSD(T)": 0.174, "ZBL": 0.94, "Kr–C": 1.463, "Molière": 1.967}, {"distance_Å": 2.2, "r²SCAN": -0.601, "LDA": -0.714, "PBE0": -0.5, "ωB97M-V": -0.337, "Hartree–Fock": 0.04, "MP2": -0.35, "CCSD(T)": -0.416, "ZBL": 0.592, "Kr–C": 0.918, "Molière": 1.209}], "closest_approach": {"about": "The turning point of a head-on collision with that energy in the centre-of-mass frame, by interpolating each method's energies.", "values": [{"energy_eV": 1, "distance_Å": {"r²SCAN": 1.778, "LDA": 1.728, "PBE0": 1.789, "ωB97M-V": 1.808, "Hartree–Fock": 1.922, "MP2": 1.839, "CCSD(T)": 1.811, "ZBL": 1.974, "Kr–C": 2.163, "Molière": 2.279}, "formulas'_errors_in_%_of_r²SCAN's_distance": {"ZBL": 11.0, "Kr–C": 21.6, "Molière": 28.2}, "of_the_methods_but_Hartree–Fock": {"spread_in_%_of_r²SCAN's_distance": 6.2, "against_ZBL": "all stop the atoms closer together"}}, {"energy_eV": 3, "distance_Å": {"r²SCAN": 1.517, "LDA": 1.488, "PBE0": 1.524, "ωB97M-V": 1.536, "Hartree–Fock": 1.585, "MP2": 1.554, "CCSD(T)": 1.537, "ZBL": 1.545, "Kr–C": 1.704, "Molière": 1.83}, "formulas'_errors_in_%_of_r²SCAN's_distance": {"ZBL": 1.9, "Kr–C": 12.4, "Molière": 20.6}, "of_the_methods_but_Hartree–Fock": {"spread_in_%_of_r²SCAN's_distance": 4.4, "against_ZBL": "they disagree on the sign"}}, {"energy_eV": 10, "distance_Å": {"r²SCAN": 1.138, "LDA": 1.125, "PBE0": 1.143, "ωB97M-V": 1.148, "Hartree–Fock": 1.162, "MP2": 1.152, "CCSD(T)": 1.147, "ZBL": 1.138, "Kr–C": 1.253, "Molière": 1.364}, "formulas'_errors_in_%_of_r²SCAN's_distance": {"ZBL": 0.0, "Kr–C": 10.1, "Molière": 19.9}, "of_the_methods_but_Hartree–Fock": {"spread_in_%_of_r²SCAN's_distance": 2.4, "against_ZBL": "they disagree on the sign"}}, {"energy_eV": 30, "distance_Å": {"r²SCAN": 0.83, "LDA": 0.825, "PBE0": 0.832, "ωB97M-V": 0.833, "Hartree–Fock": 0.837, "MP2": 0.834, "CCSD(T)": 0.832, "ZBL": 0.823, "Kr–C": 0.904, "Molière": 0.976}, "formulas'_errors_in_%_of_r²SCAN's_distance": {"ZBL": -0.9, "Kr–C": 8.8, "Molière": 17.5}, "of_the_methods_but_Hartree–Fock": {"spread_in_%_of_r²SCAN's_distance": 1.0, "against_ZBL": "all stop the atoms farther apart"}}, {"energy_eV": 100, "distance_Å": {"r²SCAN": 0.576, "LDA": 0.574, "PBE0": 0.576, "ωB97M-V": 0.577, "Hartree–Fock": 0.579, "MP2": 0.577, "CCSD(T)": 0.577, "ZBL": 0.544, "Kr–C": 0.593, "Molière": 0.615}, "formulas'_errors_in_%_of_r²SCAN's_distance": {"ZBL": -5.6, "Kr–C": 3.0, "Molière": 6.7}, "of_the_methods_but_Hartree–Fock": {"spread_in_%_of_r²SCAN's_distance": 0.6, "against_ZBL": "all stop the atoms farther apart"}}, {"energy_eV": 300, "distance_Å": {"r²SCAN": 0.3737, "LDA": 0.3723, "PBE0": 0.3738, "ωB97M-V": 0.374, "Hartree–Fock": 0.3758, "MP2": 0.3746, "CCSD(T)": 0.3745, "ZBL": 0.3493, "Kr–C": 0.3745, "Molière": 0.3723}, "formulas'_errors_in_%_of_r²SCAN's_distance": {"ZBL": -6.5, "Kr–C": 0.2, "Molière": -0.4}, "of_the_methods_but_Hartree–Fock": {"spread_in_%_of_r²SCAN's_distance": 0.6, "against_ZBL": "all stop the atoms farther apart"}}, {"energy_eV": 1000, "distance_Å": {"r²SCAN": 0.1969, "LDA": 0.1967, "PBE0": 0.1969, "ωB97M-V": 0.1969, "Hartree–Fock": 0.1971, "MP2": 0.1969, "CCSD(T)": 0.1969, "ZBL": 0.1938, "Kr–C": 0.2034, "Molière": 0.1986}, "formulas'_errors_in_%_of_r²SCAN's_distance": {"ZBL": -1.6, "Kr–C": 3.3, "Molière": 0.9}, "of_the_methods_but_Hartree–Fock": {"spread_in_%_of_r²SCAN's_distance": 0.1, "against_ZBL": "all stop the atoms farther apart"}}, {"energy_eV": 3000, "distance_Å": {"r²SCAN": 0.1028, "LDA": 0.1027, "PBE0": 0.1028, "ωB97M-V": 0.1028, "Hartree–Fock": 0.1028, "MP2": 0.1028, "CCSD(T)": 0.1028, "ZBL": 0.1001, "Kr–C": 0.1042, "Molière": 0.1009}, "formulas'_errors_in_%_of_r²SCAN's_distance": {"ZBL": -2.6, "Kr–C": 1.4, "Molière": -1.8}, "of_the_methods_but_Hartree–Fock": {"spread_in_%_of_r²SCAN's_distance": 0.1, "against_ZBL": "all stop the atoms farther apart"}}]}, "momentum_transfer_cross_section": {"about": "The classical scattering integral of 1 − cos θ over the impact area, at that energy in the centre-of-mass frame, by our own quadrature. A calculated curve counts only where it's positive, so the pair's attraction is left out. The nuclear stopping is the energy that the moving atom loses to one at rest, integrated over the impact area, and so is that area times half its loss in a head-on collision. It's for the elements' mean masses, and leaves out electronic stopping.", "values": [{"energy_eV": 100, "area_Å²": {"r²SCAN": 1.33, "LDA": 1.32, "PBE0": 1.34, "ωB97M-V": 1.34, "Hartree–Fock": 1.35, "MP2": 1.34, "CCSD(T)": 1.34, "ZBL": 1.24, "Kr–C": 1.48, "Molière": 1.67}, "formulas'_errors_in_%_of_r²SCAN's_area": {"ZBL": -7.2, "Kr–C": 11.3, "Molière": 25.0}, "nuclear_stopping": {"Li on Al": {"energy_in_the_laboratory_eV": 126, "eV_Å²": {"r²SCAN": 54.6, "ZBL": 50.7}}, "Al on Li": {"energy_in_the_laboratory_eV": 489, "eV_Å²": {"r²SCAN": 212.0, "ZBL": 197.0}}}}, {"energy_eV": 300, "area_Å²": {"r²SCAN": 0.626, "LDA": 0.621, "PBE0": 0.626, "ωB97M-V": 0.627, "Hartree–Fock": 0.632, "MP2": 0.628, "CCSD(T)": 0.628, "ZBL": 0.545, "Kr–C": 0.638, "Molière": 0.659}, "formulas'_errors_in_%_of_r²SCAN's_area": {"ZBL": -13.0, "Kr–C": 1.9, "Molière": 5.2}, "nuclear_stopping": {"Li on Al": {"energy_in_the_laboratory_eV": 377, "eV_Å²": {"r²SCAN": 76.9, "ZBL": 66.8}}, "Al on Li": {"energy_in_the_laboratory_eV": 1466, "eV_Å²": {"r²SCAN": 299.0, "ZBL": 260.0}}}}, {"energy_eV": 1000, "area_Å²": {"r²SCAN": 0.202, "LDA": 0.201, "PBE0": 0.202, "ωB97M-V": 0.202, "Hartree–Fock": 0.203, "MP2": 0.202, "CCSD(T)": 0.202, "ZBL": 0.187, "Kr–C": 0.211, "Molière": 0.205}, "formulas'_errors_in_%_of_r²SCAN's_area": {"ZBL": -7.2, "Kr–C": 4.5, "Molière": 1.5}, "nuclear_stopping": {"Li on Al": {"energy_in_the_laboratory_eV": 1257, "eV_Å²": {"r²SCAN": 82.5, "ZBL": 76.6}}, "Al on Li": {"energy_in_the_laboratory_eV": 4888, "eV_Å²": {"r²SCAN": 321.0, "ZBL": 298.0}}}}, {"energy_eV": 3000, "area_Å²": {"r²SCAN": 0.0608, "LDA": 0.0607, "PBE0": 0.0608, "ωB97M-V": 0.0608, "Hartree–Fock": 0.0609, "MP2": 0.0608, "CCSD(T)": 0.0608, "ZBL": 0.0578, "Kr–C": 0.0634, "Molière": 0.0602}, "formulas'_errors_in_%_of_r²SCAN's_area": {"ZBL": -4.9, "Kr–C": 4.3, "Molière": -0.9}, "nuclear_stopping": {"Li on Al": {"energy_in_the_laboratory_eV": 3772, "eV_Å²": {"r²SCAN": 74.6, "ZBL": 71.0}}, "Al on Li": {"energy_in_the_laboratory_eV": 14663, "eV_Å²": {"r²SCAN": 290.0, "ZBL": 276.0}}}}]}, "electronic_states": {"about": "In r²SCAN. The screening is the energy as a share of the bare nuclei's repulsion. The spin is the excess of electrons with one spin over those with the other, or 2S. Where S² is well over S(S + 1), the determinant mixes several spin states, and its spin needn't be the true ground state's. Other methods' spins are given where their lowest configuration's differs. A dipole is positive if the second atom's end is. The next configuration's energy is over the lowest's, and is given only where one that was run lies within 1 eV. It has to differ in its numbers of σ, π, δ or φ electrons, or of doubly filled orbitals.", "values": [{"distance_Å": 0.05, "screening": 0.721, "electrons": "10 σ, 6 π", "spin": 2, "S²": 2.01, "highest_filled_level_eV": -7.7, "dipole_D": -0.46, "starts_tried": 9}, {"distance_Å": 0.07, "screening": 0.648, "electrons": "10 σ, 6 π", "spin": 2, "S²": 2.01, "highest_filled_level_eV": -8.11, "dipole_D": -0.85, "starts_tried": 10}, {"distance_Å": 0.1, "screening": 0.556, "electrons": "10 σ, 6 π", "spin": 2, "S²": 2.01, "highest_filled_level_eV": -7.77, "dipole_D": -1.4, "starts_tried": 10}, {"distance_Å": 0.125, "screening": 0.491, "electrons": "10 σ, 6 π", "spin": 2, "S²": 2.01, "highest_filled_level_eV": -7.54, "dipole_D": -1.73, "starts_tried": 10}, {"distance_Å": 0.15, "screening": 0.434, "electrons": "10 σ, 6 π", "spin": 2, "S²": 2.01, "highest_filled_level_eV": -7.21, "dipole_D": -1.95, "starts_tried": 10}, {"distance_Å": 0.2, "screening": 0.346, "electrons": "10 σ, 6 π", "spin": 2, "S²": 2.02, "highest_filled_level_eV": -6.8, "dipole_D": -2.1, "starts_tried": 10}, {"distance_Å": 0.25, "screening": 0.286, "electrons": "10 σ, 6 π", "spin": 2, "S²": 2.02, "highest_filled_level_eV": -6.66, "dipole_D": -1.93, "starts_tried": 10}, {"distance_Å": 0.3, "screening": 0.244, "electrons": "10 σ, 6 π", "spin": 2, "S²": 2.05, "highest_filled_level_eV": -6.78, "dipole_D": -1.42, "starts_tried": 10}, {"distance_Å": 0.35, "screening": 0.213, "electrons": "10 σ, 6 π", "spin": 2, "S²": 2.14, "highest_filled_level_eV": -6.4, "dipole_D": -0.71, "starts_tried": 13}, {"distance_Å": 0.4, "screening": 0.185, "electrons": "10 σ, 6 π", "spin": 2, "S²": 2.1, "highest_filled_level_eV": -5.62, "dipole_D": -0.25, "starts_tried": 11}, {"distance_Å": 0.45, "screening": 0.158, "electrons": "10 σ, 6 π", "spin": 2, "S²": 2.08, "highest_filled_level_eV": -5.29, "dipole_D": -0.02, "starts_tried": 11}, {"distance_Å": 0.5, "screening": 0.134, "electrons": "10 σ, 6 π", "spin": 2, "S²": 2.08, "highest_filled_level_eV": -5.22, "dipole_D": 0.03, "starts_tried": 11}, {"distance_Å": 0.6, "screening": 0.0946, "electrons": "10 σ, 6 π", "spin": 2, "S²": 2.1, "highest_filled_level_eV": -5.27, "dipole_D": -0.15, "starts_tried": 11}, {"distance_Å": 0.7, "screening": 0.0671, "electrons": "10 σ, 6 π", "spin": 2, "S²": 2.11, "highest_filled_level_eV": -5.33, "dipole_D": -0.47, "starts_tried": 11}, {"distance_Å": 0.8, "screening": 0.0486, "electrons": "10 σ, 6 π", "spin": 2, "S²": 2.11, "highest_filled_level_eV": -5.34, "dipole_D": -0.81, "starts_tried": 11}, {"distance_Å": 0.9, "screening": 0.0363, "electrons": "10 σ, 6 π", "spin": 2, "S²": 2.1, "highest_filled_level_eV": -5.28, "dipole_D": -1.12, "starts_tried": 11}, {"distance_Å": 1.0, "screening": 0.028, "electrons": "10 σ, 6 π", "spin": 2, "S²": 2.1, "highest_filled_level_eV": -5.15, "dipole_D": -1.36, "starts_tried": 11}, {"distance_Å": 1.1, "screening": 0.0221, "electrons": "10 σ, 6 π", "spin": 2, "S²": 2.09, "highest_filled_level_eV": -4.97, "dipole_D": -1.52, "starts_tried": 11}, {"distance_Å": 1.2, "screening": 0.0176, "electrons": "10 σ, 6 π", "spin": 2, "S²": 2.09, "highest_filled_level_eV": -4.76, "dipole_D": -1.62, "starts_tried": 11}, {"distance_Å": 1.3, "screening": 0.0141, "electrons": "10 σ, 6 π", "spin": 2, "S²": 2.09, "highest_filled_level_eV": -4.54, "dipole_D": -1.68, "starts_tried": 10}, {"distance_Å": 1.4, "screening": 0.0111, "electrons": "10 σ, 6 π", "spin": 2, "S²": 2.08, "highest_filled_level_eV": -4.34, "dipole_D": -1.74, "starts_tried": 11}, {"distance_Å": 1.5, "screening": 0.00849, "electrons": "10 σ, 6 π", "spin": 2, "S²": 2.07, "highest_filled_level_eV": -4.14, "dipole_D": -1.82, "starts_tried": 11}, {"distance_Å": 1.6, "screening": 0.00627, "electrons": "10 σ, 6 π", "spin": 2, "S²": 2.06, "highest_filled_level_eV": -3.98, "dipole_D": -1.94, "next_configuration_eV": 0.82, "starts_tried": 11}, {"distance_Å": 1.8, "screening": 0.00283, "electrons": "10 σ, 6 π", "spin": 2, "S²": 2.04, "highest_filled_level_eV": -3.7, "dipole_D": -2.32, "next_configuration_eV": 0.26, "starts_tried": 12}, {"distance_Å": 2.0, "screening": 3.99e-05, "electrons": "11 σ, 5 π", "spin": 2, "S²": 2.01, "highest_filled_level_eV": -3.51, "dipole_D": -3.75, "next_configuration_eV": 0.15, "starts_tried": 14}, {"distance_Å": 2.2, "screening": -0.00236, "electrons": "11 σ, 5 π", "spin": 2, "S²": 2.01, "highest_filled_level_eV": -3.3, "dipole_D": -4.1, "next_configuration_eV": 0.45, "starts_tried": 14}]}, "convergence_with_the_basis": [{"distance_Å": 0.1, "r²SCAN_eV": {"double_zeta": 3130.7, "triple_zeta": 3125.2, "quadruple_zeta": 3124.7}, "triple_over_quadruple_in_%": 0.0}, {"distance_Å": 0.35, "r²SCAN_eV": {"double_zeta": 343.6, "triple_zeta": 342.3, "quadruple_zeta": 342.2}, "triple_over_quadruple_in_%": 0.0}, {"distance_Å": 0.8, "r²SCAN_eV": {"double_zeta": 34.3, "triple_zeta": 34.15, "quadruple_zeta": 34.14}, "triple_over_quadruple_in_%": 0.0}, {"distance_Å": 1.5, "r²SCAN_eV": {"double_zeta": 3.251, "triple_zeta": 3.18, "quadruple_zeta": 3.18}, "triple_over_quadruple_in_%": 0.0}], "against_VASP": {"about": "How close VASP's PAW files can come. These are other runs than those above: r²SCAN without spin and with Fermi smearing of 0.3 eV, for the pair and its atoms, so that both codes treat spin and occupations alike. The values are free energies. VASP had its PBE-made files, a cubic box of 11 Å and the stated cutoff. Its error is against PySCF with all electrons, and includes those of its frozen cores, its overlapping spheres, its cutoff and its box, and that of PySCF's basis. The box's reached 3.5% in tests with Cs, at 3 eV. VASP's error is given as a percentage only where the all-electron repulsion is over 3 eV. A null is a run that didn't converge or finish, as VASP's may not where its spheres overlap far.", "values": [{"distance_Å": 0.4, "all_electrons_eV": 260.6, "VASP_eV": {"Li and Al at 400 eV": 56.31, "Li_sv and Al at 500 eV": null, "Li_AE_GW and Al_sv_GW at 900 eV": null}, "error_in_%": {"Li and Al at 400 eV": -78.4}}, {"distance_Å": 0.45, "all_electrons_eV": 198.1, "VASP_eV": {"Li and Al at 400 eV": 47.9, "Li_sv and Al at 500 eV": null, "Li_AE_GW and Al_sv_GW at 900 eV": null}, "error_in_%": {"Li and Al at 400 eV": -75.8}}, {"distance_Å": 0.5, "all_electrons_eV": 151.0, "VASP_eV": {"Li and Al at 400 eV": 41.65, "Li_sv and Al at 500 eV": -32.11, "Li_AE_GW and Al_sv_GW at 900 eV": null}, "error_in_%": {"Li and Al at 400 eV": -72.4, "Li_sv and Al at 500 eV": -121.3}}, {"distance_Å": 0.6, "all_electrons_eV": 89.33, "VASP_eV": {"Li and Al at 400 eV": 32.73, "Li_sv and Al at 500 eV": -45.12, "Li_AE_GW and Al_sv_GW at 900 eV": null}, "error_in_%": {"Li and Al at 400 eV": -63.4, "Li_sv and Al at 500 eV": -150.5}}, {"distance_Å": 0.7, "all_electrons_eV": 54.71, "VASP_eV": {"Li and Al at 400 eV": 26.15, "Li_sv and Al at 500 eV": -37.34, "Li_AE_GW and Al_sv_GW at 900 eV": null}, "error_in_%": {"Li and Al at 400 eV": -52.2, "Li_sv and Al at 500 eV": -168.3}}, {"distance_Å": 0.8, "all_electrons_eV": 35.02, "VASP_eV": {"Li and Al at 400 eV": 21.01, "Li_sv and Al at 500 eV": -20.82, "Li_AE_GW and Al_sv_GW at 900 eV": 26.3}, "error_in_%": {"Li and Al at 400 eV": -40.0, "Li_sv and Al at 500 eV": -159.5, "Li_AE_GW and Al_sv_GW at 900 eV": -24.9}}, {"distance_Å": 0.9, "all_electrons_eV": 23.52, "VASP_eV": {"Li and Al at 400 eV": 16.91, "Li_sv and Al at 500 eV": -4.784, "Li_AE_GW and Al_sv_GW at 900 eV": 24.26}, "error_in_%": {"Li and Al at 400 eV": -28.1, "Li_sv and Al at 500 eV": -120.3, "Li_AE_GW and Al_sv_GW at 900 eV": 3.1}}, {"distance_Å": 1.0, "all_electrons_eV": 16.54, "VASP_eV": {"Li and Al at 400 eV": 13.57, "Li_sv and Al at 500 eV": 5.609, "Li_AE_GW and Al_sv_GW at 900 eV": 17.48}, "error_in_%": {"Li and Al at 400 eV": -18.0, "Li_sv and Al at 500 eV": -66.1, "Li_AE_GW and Al_sv_GW at 900 eV": 5.7}}, {"distance_Å": 1.1, "all_electrons_eV": 12.06, "VASP_eV": {"Li and Al at 400 eV": 10.81, "Li_sv and Al at 500 eV": 9.344, "Li_AE_GW and Al_sv_GW at 900 eV": 12.53}, "error_in_%": {"Li and Al at 400 eV": -10.3, "Li_sv and Al at 500 eV": -22.5, "Li_AE_GW and Al_sv_GW at 900 eV": 3.9}}, {"distance_Å": 1.2, "all_electrons_eV": 8.999, "VASP_eV": {"Li and Al at 400 eV": 8.518, "Li_sv and Al at 500 eV": 8.497, "Li_AE_GW and Al_sv_GW at 900 eV": 9.19}, "error_in_%": {"Li and Al at 400 eV": -5.3, "Li_sv and Al at 500 eV": -5.6, "Li_AE_GW and Al_sv_GW at 900 eV": 2.1}}, {"distance_Å": 1.3, "all_electrons_eV": 6.77, "VASP_eV": {"Li and Al at 400 eV": 6.61, "Li_sv and Al at 500 eV": 6.649, "Li_AE_GW and Al_sv_GW at 900 eV": 6.829}, "error_in_%": {"Li and Al at 400 eV": -2.4, "Li_sv and Al at 500 eV": -1.8, "Li_AE_GW and Al_sv_GW at 900 eV": 0.9}}, {"distance_Å": 1.4, "all_electrons_eV": 5.074, "VASP_eV": {"Li and Al at 400 eV": 5.04, "Li_sv and Al at 500 eV": 5.044, "Li_AE_GW and Al_sv_GW at 900 eV": 5.092}, "error_in_%": {"Li and Al at 400 eV": -0.7, "Li_sv and Al at 500 eV": -0.6, "Li_AE_GW and Al_sv_GW at 900 eV": 0.3}}, {"distance_Å": 1.5, "all_electrons_eV": 3.749, "VASP_eV": {"Li and Al at 400 eV": 3.761, "Li_sv and Al at 500 eV": 3.752, "Li_AE_GW and Al_sv_GW at 900 eV": 3.761}, "error_in_%": {"Li and Al at 400 eV": 0.3, "Li_sv and Al at 500 eV": 0.1, "Li_AE_GW and Al_sv_GW at 900 eV": 0.3}}, {"distance_Å": 1.6, "all_electrons_eV": 2.701, "VASP_eV": {"Li and Al at 400 eV": 2.728, "Li_sv and Al at 500 eV": 2.711, "Li_AE_GW and Al_sv_GW at 900 eV": 2.713}}]}, "run_times": ["a free atom's levels in PySCF, in r²SCAN and then Hartree–Fock, to choose its frozen core, 2 runs (1 atoms): 2 to 3 s each on 16 vCPUs (AMD EPYC).", "all-electron runs of a free atom in PySCF: a search of its configurations in r²SCAN, and then LDA, PBE0, ωB97M-V, Hartree–Fock, MP2 and CCSD(T), 2 runs (1 atoms): 7 to 30 s each on 16 vCPUs (AMD EPYC).", "all-electron runs of the pair at each distance in PySCF: a search of its configurations in r²SCAN, and then LDA, PBE0, ωB97M-V, Hartree–Fock, MP2 and CCSD(T) (2 atoms): 405 s on 16 vCPUs (AMD EPYC).", "a search of the pair's configurations, in all-electron Hartree–Fock in PySCF (2 atoms): 49 s on 16 vCPUs (AMD EPYC).", "all-electron r²SCAN single points without spin in PySCF, of the pair and its atoms (2 atoms): 24 s on 16 vCPUs (Intel Xeon)."]}